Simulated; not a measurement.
{"formula": "C6H12N2O6P2Zn2", "space_group": "P2_1/c", "property": "Bader charges", "method": {"name": "r²SCAN+rVV10, with Bader's analysis of the density", "program": "our DFT code", "known_error": "In our tests on over 100 crystals, our DFT code's and VASP's mean charges of an element differed by 0.01 e in the median, and by about 0.3 e at most, in perchlorates, where our DFT code's match a calculation with all the electrons."}, "notes": ["Sites are numbered by element in the order of the structure's list, and are given only where an element's atoms differ by 0.05 e or more.", "A Bader charge is not an oxidation state: in a salt it's usually smaller, and in an alloy it also counts how the atoms share the space.", "Our own script averages the atoms' charges, and gives any maximum of the density on a bond between two like atoms of a non-metal or metalloid to those atoms.", "The remaining notes are on the crystal's structure and ground state.", "The gap in r²SCAN+rVV10 is typically 20 to 30% too narrow, by our tests."], "structure": {"cell": {"a": 6.105, "b": 10.588, "c": 9.44, "beta": 118.27}, "sites": [["N", "4e", 0.0878, 0.1246, 0.0669], ["H", "4e", 0.0075, 0.2098, 0.6536], ["H", "4e", 0.0737, 0.6079, 0.6847], ["H", "4e", 0.099, 0.7082, 0.0567], ["H", "4e", 0.1254, 0.5946, 0.3152], ["H", "4e", 0.2552, 0.1217, 0.9162], ["H", "4e", 0.298, 0.5942, 0.5286], ["Zn", "4e", 0.4321, 0.1055, 0.2741], ["C", "4e", 0.0544, 0.2361, 0.5595], ["C", "4e", 0.0975, 0.0782, 0.9218], ["C", "4e", 0.1239, 0.5636, 0.4248], ["P", "4e", 0.3407, 0.1556, 0.5955], ["O", "4e", 0.3328, 0.1387, 0.4339], ["O", "4e", 0.3415, 0.0304, 0.6771], ["O", "4e", 0.4499, 0.7443, 0.792]], "relaxed_in": "r²SCAN+rVV10", "starting_structure": "a measured one from the Crystallography Open Database"}, "values": {"mean_charges_e": {"N": -1.09, "H": 0.06, "Zn": 1.35, "C": 0.08, "P": 3.68, "O": -1.52}, "charges_of_unlike_sites_e": {"C1": -0.35, "C2": 0.29, "C3": 0.3}, "mean_basin_volumes_Å3": {"N": 8.6, "H": 5.7, "Zn": 11.1, "C": 8.2, "P": 3.4, "O": 17.3}}, "ground_state": {"method": "r²SCAN+rVV10", "program": "our DFT code", "energy_above_hull_meV_per_atom": 124, "magnetic_order": "none"}, "run_times": {"this_property": ["Our DFT code, r²SCAN+rVV10 single point with Bader charges (60 atoms, 72 k-points): 31 s on 16 vCPUs (AMD EPYC)."]}}